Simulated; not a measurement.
{"formula": "CaMoO4", "space_group": "I4_1/a", "property": "orbital make-up of the electronic states", "method": {"name": "r²SCAN, with Löwdin's projections of the states", "program": "our DFT code", "known_error": "In our tests on 61 crystals, our DFT code and VASP agreed within 0.05 eV on a centre and 1 point on a share nine times in ten, but another choice of orbitals often changes a share by 10 to 60% of itself, and typically moves a centre by 0.1 eV, or by 0.3 for an early metal's d and 0.7 for a metal's p."}, "notes": ["Our DFT code projects the states on free atoms' orbitals, made orthogonal by Löwdin's method, and our own script averages over energy, so counts and shares are approximate.", "A shell's centre is the mean energy of the middle 80% of its filled states, over all its element's atoms, and its marks are the means around their 10% and 90% points. Its count includes its share of the bonds, so a formally empty shell has one too.", "What a shell has below the lowest energy that is counted, as in the 2s bands of N, O and F, is left out, so its count can be short.", "Energies are from the valence-band top, and states are counted down to −12 eV. A shell may have gaps between its marks, so its centre is a mean and needn't be a level. Weight in a distant band can pull a mark far out, and the centre too.", "The shares of the highest filled and the lowest empty state are means over any states that are degenerate with them. Those within 0.3 eV can differ, since a flatter band nearby can outweigh that state.", "The rest of the states lies in shells that aren't named, such as most elements' outer s, or in no orbital, as between the atoms. Most metals' empty p shells aren't projected on, so their neighbours' counts and shares take in part of that weight.", "The empty d shell of Ca is projected on for the shares, and not for the counts.", "The d shell of Ca is wide enough to take in part of the neighbours' states, so its weight in the filled states can be too high.", "The remaining notes are on the crystal's structure and ground state.", "In a wide-gap oxide of Ti, V, Nb, Ta, Mo or W, the gap in r²SCAN is typically 0 to 15% below the measured edge of absorption, by our tests."], "caution": "The crystal's structure or ground state is in some doubt; see the notes after the results.", "values": {"filled_shells": {"Mo 4d": {"electrons_per_atom": 3.4, "centre_eV": -3.81, "lower_mark_eV": -4.6, "upper_mark_eV": -2.7}, "O 2p": {"electrons_per_atom": 4.9, "centre_eV": -2.05, "lower_mark_eV": -4.2, "upper_mark_eV": -0.4}}, "shares_within_0.3_eV_of_the_valence_band_top_percent": {"O 2p": 97, "Ca 3d": 1, "Mo 4d": 1, "the rest": 2}, "shares_within_0.3_eV_of_the_conduction_band_bottom_percent": {"Mo 4d": 58, "O 2p": 30, "Ca 3d": 5, "the rest": 6}, "shares_of_the_highest_filled_state_percent": {"O 2p": 98, "the rest": 1}, "shares_of_the_lowest_empty_state_percent": {"Mo 4d": 60, "O 2p": 24, "Ca 3d": 5, "the rest": 11}}, "structure": {"origin_choice": 2, "cell": {"a": 5.226, "c": 11.383}, "sites": [["Ca", "4a", 0, 0.25, 0.125], ["Mo", "4b", 0, 0.25, 0.625], ["O", "16f", 0.1506, 0.0075, 0.7097]], "relaxed_in": "r²SCAN", "starting_structure": "a measured one from the Crystallography Open Database"}, "ground_state": {"method": "r²SCAN", "program": "our DFT code", "energy_above_hull_meV_per_atom": 0, "magnetic_order": "none"}, "notes_on_the_results": {"notes": ["The remaining notes are on the crystal's structure and ground state.", "Learned potentials relaxed some other structures of this formula and put them higher, and DFT didn't calculate them, so one may still be lower."]}, "run_times": {"this_property": ["Our DFT code, r²SCAN single point with density of states, 2 runs (12 atoms, 6×6×6 k-mesh, 12×12×12 k-mesh for the density of states): 18 s each on 16 vCPUs.", "Of these, the runs added for the analysis of the shells used 4.8 vCPU-minutes.", "Of these, the runs added for the analysis of the band edges used 4.8 vCPU-minutes."]}}